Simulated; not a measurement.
{"material": "amorphous As₁₅Sn₉Se₆₉Te₇", "family": "selector and phase-change alloys", "design": {"base": "Se", "second": "Sn", "second_percent": 9, "third": "Te", "third_percent": 7, "fourth": "As", "fourth_percent": 15}, "nominal_atomic_percent": {"As": 15.0, "Se": 69.0, "Sn": 9.0, "Te": 7.0}, "method": "One cell of this glass, which learned potentials quenched from the melt and DFT then relaxed. One cell's values scatter about the glass's. The melts were cooled under a load, which was chosen to bring six trial glasses near their measured densities. So fast a quench leaves more disorder than a real glass has, and the composition may really crystallise or unmix. The cells were relaxed in r²SCAN+rVV10 at one k-point, without spin, first by VASP and then more tightly by our DFT code, which moved this cell's atoms by up to 1.91 Å. The density, the neighbours, the spectrum and HSE06's levels are our DFT code's, of the cells as it left them. The moduli, the formation energy and any dielectric constant are VASP's, of the cells as VASP had left them. A cell counts as relaxed if no force is over 0.15 eV/Å. A learned potential proposes how the ions follow a strain or a field, and directions in which it slides are pinned. That can leave one cell's modulus a fifth too high. The moduli are Voigt's averages, an upper bound. Neighbours are counted within 0.4 Å of the sum of their covalent radii but not across four-membered rings, and their means are over the atoms. The mean bond length averages each kind of bond's median. The formation energy is from the elements' crystals and molecules, whose runs had their own cutoff and k-meshes, with no correction. The electrons' responses are plain r²SCAN's. The spectrum is our DFT code's, of independent electrons on a 2×2×2 mesh, with the empty bands raised by HSE06's shift. Tauc's line is fitted where α is 100,000 to 400,000 per cm. The index is at 1550 nm, from that spectrum alone. The index leaves out the defects' absorption, below the Tauc gap or under 0.25 eV in r²SCAN. From that cut up to the foot of the range of Tauc's fit, or to 0.2 eV above the cut if that is higher, ε₂ is capped by a curve of Tauc's form, (1 − cut/E)², which is scaled to meet the spectrum there, so that ε₂ falls to zero with no step. That shape is a choice. The cut, and the share of ε₂ that the cap keeps, are the whole glass's. A nearly gapless cell's index can be a fifth from the others'.", "check_against_measurements": {"summary": "Against measurements on chalcogenide films and glasses, this method's mean error, and its root-mean-square error in a change, were: density 3% low and 4% (32 cases, and 1 with no value); Young's modulus 14% low and 20% (32 cases); index 7% high and 11% (18 cases); dielectric constant κ 4% high and 24% (8 cases, and 2 with no value); Tauc gap 22% low and 29% (27 cases). Over amorphous materials of all sorts, they were 1% high and 2% for 50 bond lengths, and 1% high and 13% for 53 coordination numbers. Between like materials the Tauc gap did no better than predicting no change. There were too few cases to judge dielectric constant κ. No formation energy or thermal conductivity was compared. The check didn't have the cap on the spectrum, or our DFT code's relaxation, spectra and levels, so the errors with those are untested.", "properties": {"density": {"bar": "met", "least_change_taken_as_resolved": "10%"}, "Young's modulus": {"bar": "missed, with an error in a change of 20%, against a bar of 13% and 44% for predicting no change", "least_change_taken_as_resolved": "22%"}, "refractive index": {"bar": "missed, with an error in a change of 11%, against a bar of 3.5% and 22% for predicting no change", "least_change_taken_as_resolved": "13%"}, "mean bond length": {"bar": "missed, with an error in a change of 2.7% among films, against a bar of 2% and 22% for predicting no change", "least_change_taken_as_resolved": "4%"}, "mean coordination number": {"bar": "missed, with an error in a change of 13% (15% among films), against a bar of 10% and 69% for predicting no change", "least_change_taken_as_resolved": "17%"}}, "failed": {"Tauc gap, between like materials": "an error in a change of 29%, against a bar of 9% and 24% for predicting no change"}}, "atoms_in_the_cell": {"As": 16, "Se": 71, "Sn": 9, "Te": 7}, "density_g_per_cm3": 4.646, "youngs_modulus_gpa": null, "mean_coordination": 2.35, "mean_bond_length_angstrom": 2.478, "formation_energy_ev_per_atom": -0.052, "refractive_index": 2.938, "tauc_gap_ev": 1.255, "bulk_modulus_gpa": null, "shear_modulus_gpa": null, "hse06_gap_between_levels_at_gamma_ev": null, "failures": ["It gave no response to a field. As VASP had left it, its gap in r²SCAN is under 0.25 eV, which is too narrow for a finite field."], "structure_from_the_learned_potential": {"cubic_cell_side_angstrom": 14.672, "positions_angstrom": {"As": [[1.155, 9.067, 1.237], [3.689, 10.828, 6.343], [3.769, 7.977, 3.577], [2.888, 14.252, 12.6], [7.054, 6.789, 12.763], [8.292, 5.484, 1.441], [12.439, 6.56, 10.222], [13.691, 3.062, 13.338], [3.28, 10.268, 13.399], [4.192, 6.904, 8.881], [2.229, 12.025, 9.089], [1.764, 5.638, 2.329], [11.28, 11.664, 3.721], [4.9, 0.177, 0.657], [9.414, 14.078, 4.856], [14.535, 0.116, 10.262]], "Se": [[11.968, 11.967, 12.708], [4.622, 12.199, 4.559], [7.947, 8.796, 0.608], [2.449, 4.412, 14.233], [9.003, 12.299, 3.236], [3.491, 0.586, 10.487], [7.066, 2.06, 10.049], [1.485, 7.381, 4.032], [0.483, 14.028, 12.516], [9.1, 13.901, 0.452], [10.08, 9.29, 5.391], [13.722, 12.796, 9.177], [13.784, 5.145, 14.596], [7.87, 4.78, 13.826], [14.63, 9.985, 6.502], [5.207, 1.059, 4.29], [14.081, 4.792, 10.337], [2.641, 9.697, 9.392], [7.387, 8.497, 8.084], [6.245, 5.196, 4.195], [1.273, 11.922, 6.694], [7.072, 9.268, 2.731], [12.408, 0.946, 11.064], [9.251, 13.529, 9.693], [7.382, 11.84, 12.639], [13.438, 8.623, 1.055], [3.843, 7.433, 11.271], [3.94, 6.543, 1.655], [7.46, 12.058, 6.803], [10.104, 9.711, 0.619], [14.326, 13.365, 3.274], [13.686, 1.853, 7.384], [13.722, 4.661, 4.133], [12.339, 13.201, 2.105], [10.607, 1.014, 3.502], [0.934, 6.028, 13.416], [2.028, 6.277, 7.982], [8.162, 6.437, 10.659], [1.11, 10.677, 3.046], [1.003, 10.656, 14.035], [9.772, 7.873, 11.633], [11.483, 6.499, 12.452], [2.704, 14.35, 1.531], [4.946, 5.695, 12.409], [4.727, 2.547, 0.538], [7.755, 3.149, 2.033], [14.326, 0.887, 4.284], [13.923, 8.379, 10.663], [13.65, 5.01, 6.476], [2.322, 0.503, 7.012], [11.341, 12.955, 5.752], [3.705, 12.077, 11.838], [10.304, 3.856, 8.894], [6.36, 14.622, 2.593], [7.138, 10.219, 10.988], [9.881, 1.989, 7.477], [10.723, 5.456, 1.263], [1.944, 0.562, 4.67], [9.401, 0.595, 13.165], [2.329, 3.787, 3.74], [4.658, 10.79, 0.671], [12.54, 8.601, 3.246], [4.371, 12.392, 8.038], [13.187, 7.304, 6.842], [1.369, 2.396, 13.535], [12.769, 1.716, 0.43], [10.934, 10.246, 8.926], [4.875, 4.635, 9.395], [4.373, 3.528, 7.407], [10.19, 5.588, 5.631], [4.729, 6.534, 5.34]], "Sn": [[11.443, 12.417, 10.254], [3.209, 11.98, 2.401], [8.501, 11.081, 8.944], [10.323, 7.591, 7.465], [4.761, 3.322, 3.067], [0.581, 8.356, 8.45], [9.673, 11.766, 13.8], [11.644, 6.151, 3.585], [12.63, 2.903, 9.385]], "Te": [[6.456, 9.799, 6.109], [10.512, 2.575, 14.299], [8.558, 7.62, 4.158], [9.069, 2.897, 4.22], [5.992, 14.549, 10.722], [7.312, 2.133, 7.495], [1.73, 2.871, 7.697]]}}, "structure_relaxed_by_dft": {"cubic_cell_side_angstrom": 14.633, "positions_angstrom": {"As": [[1.279, 9.051, 1.426], [3.998, 10.433, 6.359], [3.891, 7.931, 3.215], [2.496, 14.193, 13.042], [6.497, 6.514, 12.845], [8.331, 5.48, 1.359], [12.204, 6.152, 9.61], [14.012, 2.671, 13.343], [3.277, 10.44, 13.571], [4.109, 7.435, 8.813], [2.205, 11.921, 9.108], [1.993, 5.357, 2.007], [11.776, 11.636, 3.474], [5.153, 14.583, 1.091], [9.763, 14.025, 4.513], [14.365, 0.442, 10.527]], "Se": [[11.951, 11.988, 12.453], [4.629, 12.11, 4.732], [7.963, 8.766, 0.353], [2.642, 3.871, 14.148], [9.469, 12.208, 2.914], [3.126, 0.997, 11.211], [6.55, 2.328, 10.43], [1.603, 7.219, 3.629], [0.16, 13.827, 12.552], [9.143, 13.934, 0.35], [10.197, 9.305, 5.037], [13.773, 13.375, 8.941], [13.751, 4.963, 14.113], [7.64, 4.618, 13.803], [14.0, 10.475, 7.151], [5.5, 1.147, 4.635], [13.679, 4.216, 9.863], [1.948, 9.727, 10.037], [7.672, 8.577, 7.863], [6.373, 5.267, 4.269], [1.358, 11.637, 6.801], [7.147, 9.226, 2.509], [12.059, 0.86, 11.19], [9.221, 13.639, 9.463], [7.366, 11.884, 12.45], [13.598, 8.515, 1.004], [3.567, 7.335, 11.231], [4.17, 6.33, 1.443], [7.651, 12.132, 6.653], [10.119, 9.665, 0.256], [0.07, 13.361, 3.823], [11.531, 1.692, 6.92], [13.816, 4.641, 3.791], [13.151, 13.196, 2.116], [11.092, 0.878, 3.136], [1.104, 5.477, 13.048], [2.173, 6.544, 7.724], [7.52, 6.423, 10.672], [1.235, 10.474, 3.386], [1.183, 11.094, 14.443], [9.46, 7.599, 11.299], [10.953, 5.802, 11.674], [2.976, 14.362, 2.116], [4.537, 5.354, 12.057], [5.059, 2.311, 0.745], [8.006, 3.161, 2.241], [14.461, 0.958, 4.764], [13.692, 7.75, 10.534], [13.754, 4.88, 6.146], [2.217, 0.725, 7.774], [11.607, 12.845, 5.541], [3.588, 12.255, 11.986], [9.583, 3.81, 9.415], [6.66, 14.531, 3.02], [7.259, 10.24, 10.794], [9.119, 2.615, 7.34], [10.724, 5.568, 1.034], [2.078, 0.829, 5.411], [9.118, 0.628, 12.957], [2.517, 3.679, 3.651], [4.802, 10.941, 0.787], [12.389, 8.614, 3.063], [4.462, 11.863, 8.216], [13.484, 7.226, 6.441], [1.154, 2.22, 0.302], [12.464, 1.635, 0.231], [11.108, 10.363, 8.878], [5.448, 5.408, 8.535], [4.199, 3.898, 7.18], [10.278, 5.602, 5.529], [4.798, 6.721, 5.163]], "Sn": [[11.514, 12.71, 10.012], [3.225, 11.861, 2.573], [8.659, 11.135, 8.8], [10.553, 7.772, 7.212], [5.016, 3.277, 3.195], [0.389, 8.345, 8.407], [9.674, 11.844, 13.577], [11.684, 6.114, 3.411], [11.828, 2.567, 9.274]], "Te": [[6.675, 9.872, 5.927], [10.325, 2.644, 13.954], [8.584, 7.584, 3.972], [9.864, 2.918, 3.975], [5.573, 0.112, 11.25], [6.576, 1.988, 7.938], [2.02, 3.211, 8.348]]}}, "structure_as_vasp_had_left_it": {"cubic_cell_side_angstrom": 14.66, "positions_angstrom": {"As": [[1.192, 9.077, 1.376], [3.742, 10.838, 6.286], [3.808, 7.998, 3.552], [2.835, 14.316, 12.647], [7.035, 6.764, 12.69], [8.301, 5.482, 1.433], [12.406, 6.572, 10.313], [13.63, 3.172, 13.316], [3.287, 10.318, 13.504], [4.136, 6.941, 8.9], [2.206, 12.045, 9.057], [1.807, 5.599, 2.287], [11.466, 11.689, 3.424], [4.985, 0.089, 0.681], [9.573, 14.018, 4.76], [14.475, 0.169, 10.356]], "Se": [[11.934, 11.895, 12.671], [4.731, 12.228, 4.558], [7.946, 8.739, 0.628], [2.444, 4.489, 14.119], [9.103, 12.221, 3.153], [3.422, 0.578, 10.489], [6.946, 2.063, 10.149], [1.529, 7.341, 4.015], [0.426, 14.034, 12.569], [9.077, 13.876, 0.459], [10.153, 9.167, 5.272], [13.694, 12.887, 9.159], [13.759, 5.293, 14.538], [7.932, 4.805, 13.787], [14.467, 10.077, 6.611], [5.216, 1.09, 4.315], [14.009, 4.743, 10.265], [2.58, 9.729, 9.485], [7.422, 8.444, 8.032], [6.252, 5.193, 4.218], [1.22, 11.95, 6.73], [7.089, 9.203, 2.768], [12.334, 0.954, 11.143], [9.221, 13.479, 9.656], [7.353, 11.781, 12.631], [13.45, 8.722, 1.174], [3.798, 7.291, 11.329], [3.996, 6.544, 1.646], [7.606, 11.983, 6.719], [10.102, 9.672, 0.62], [14.377, 13.397, 3.136], [13.412, 1.842, 7.351], [13.77, 4.667, 4.15], [12.44, 13.299, 1.849], [10.717, 1.065, 3.479], [0.937, 6.113, 13.321], [1.995, 6.297, 7.994], [8.31, 6.527, 10.658], [1.278, 10.608, 3.273], [1.083, 10.828, 14.267], [9.846, 8.018, 11.648], [11.504, 6.631, 12.576], [2.768, 14.31, 1.554], [5.029, 5.531, 12.296], [4.726, 2.449, 0.466], [7.744, 3.099, 1.992], [14.324, 0.956, 4.093], [13.98, 8.325, 10.712], [13.703, 5.013, 6.497], [2.128, 0.474, 7.002], [11.554, 12.881, 5.517], [3.652, 12.132, 11.917], [10.081, 3.81, 9.013], [6.417, 14.6, 2.664], [7.137, 10.185, 10.938], [9.771, 2.003, 7.479], [10.72, 5.405, 1.344], [1.916, 0.642, 4.66], [9.355, 0.504, 13.089], [2.404, 3.717, 3.622], [4.758, 10.798, 0.735], [12.358, 8.615, 3.302], [4.36, 12.409, 8.006], [13.196, 7.289, 6.887], [1.33, 2.481, 13.492], [12.689, 1.867, 0.437], [10.978, 10.227, 8.843], [4.81, 4.594, 9.194], [4.024, 3.656, 7.204], [10.198, 5.456, 5.712], [4.735, 6.532, 5.341]], "Sn": [[11.428, 12.387, 10.218], [3.267, 11.958, 2.44], [8.53, 11.021, 8.916], [10.315, 7.566, 7.412], [4.874, 3.293, 2.979], [0.582, 8.398, 8.468], [9.652, 11.734, 13.798], [11.619, 6.121, 3.673], [12.462, 2.89, 9.414]], "Te": [[6.443, 9.787, 6.074], [10.415, 2.545, 14.167], [8.488, 7.505, 4.212], [9.029, 2.801, 4.186], [5.909, 14.524, 10.864], [7.224, 1.765, 7.633], [1.574, 2.816, 7.821]]}}, "notes_on_the_results": {"why_null": "Values of hse06_gap_between_levels_at_gamma_ev, youngs_modulus_gpa, bulk_modulus_gpa and shear_modulus_gpa that aren't known to be sound are left out."}, "run_times": ["melt and quench on a learned NEP in LAMMPS, and an anneal on PET-MAD-S 1.6, 6 runs (97 to 103 atoms): 721 to 1,012 s each on 4 vCPUs (Intel Xeon).", "r²SCAN+rVV10 relaxation in our DFT code, 6 runs (97 to 103 atoms): 79 to 822 s each on 8 vCPUs (AMD EPYC, Intel Xeon).", "r²SCAN optical spectrum and HSE06 levels in our DFT code, 6 runs (97 to 103 atoms): 133 to 330 s each on 16 vCPUs (AMD EPYC, Intel Xeon)."]}